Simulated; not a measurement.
{"formula": "Ba5Zn4In", "space_group": "P4/mmm", "property": "optical response and colour of a metal", "method": {"name": "r²SCAN", "program": "dft", "known_error": "In our tests on 21 metals, its reflectance near 633 nm missed the measured one by 4 percentage points in the median, but by 19 to 28 in copper, TiN and AuAl₂, and in an earlier test by 38 in VN."}, "notes": ["The spectrum is that of independent particles, without local fields or spin–orbit coupling. The free electrons' damping isn't calculated, but taken as 0.1 eV. The transitions between bands are smeared by 0.1 eV, and their lifetimes, which would smooth peaks and dips, are left out.", "A reflectance is a flat surface's at normal incidence, and the colour is that of its mirror reflection in daylight. They and ε are means over polarisations. The film is free-standing and has that mean ε, and the sunlight is AM1.5G. The sphere is far smaller than the wavelength, and a value for a range is a mean over photon energy. The dip is the lowest clear local minimum from 390 to 750 nm, and its place is only rough.", "The lowest plasmon is taken as the first energy at which ε₁ rises through zero with an ε₂ under 2, or under 5 if that zero is sharp. The strongest peak of energy loss can lie far higher."], "values": {"unscreened_plasma_energy_of_free_electrons_eV": 4.19, "least_unscreened_plasma_energy_over_polarisations_eV": 3.77, "polarisation_of_plasmon_and_onset": "across c", "lowest_plasmon_eV": 3.56, "interband_onset_eV": null, "width_of_clear_window_above_plasmon_eV": 0.0, "reflectance_percent": {"450 nm": 65, "550 nm": 62, "633 nm": 57, "650 nm": 56}, "permittivity_at_633_nm": {"ε1": -5.6, "ε2": 14}, "dip_in_reflectance": {"wavelength_nm": 690, "reflectance_percent": 55}, "interband_ε2": {"0.5 eV": 46, "0.75 eV": 33, "1 eV": 25, "1.25 eV": 17, "1.5 eV": 13, "2 eV": 14, "3 eV": 3.5, "5 eV": 3.1}, "plasmonic_quality_−ε1/ε2_at_633_nm": 0.39, "colour_CIELAB": {"L*": 83, "a*": -3, "b*": -2, "C*": 4}, "sunlight_absorbed_by_an_opaque_piece_percent": 35, "daylight_through_a_10_nm_film_percent": 34, "width_of_hyperbolic_range_eV": 0.0, "absorption_of_a_small_sphere_in_water_um2_per_um3": {"400 to 700 nm": 37, "700 to 1350 nm": 7.7}, "mean_interband_ε2_from_800_to_2500_nm": 26}, "structure": {"cell": {"a": 4.107, "c": 20.655}, "sites": [["Ba", "1a", 0, 0, 0], ["Ba", "2g", 0, 0, 0.1968], ["Ba", "2g", 0, 0, 0.3927], ["Zn", "2h", 0.5, 0.5, 0.0969], ["Zn", "2h", 0.5, 0.5, 0.2944], ["In", "1d", 0.5, 0.5, 0.5]], "relaxed_in": "r²SCAN", "starting_structure": "a calculated one from the Alexandria database"}, "ground_state": {"method": "r²SCAN", "program": "dft", "energy_above_hull_meV_per_atom": 50, "magnetic_order": "none"}, "notes_on_the_results": {"notes": ["The free electrons' plasma energy is 4.19 eV (4.4 across c and 3.8 along c). The plasmon is given for light polarised across c, where the crystal conducts best. With the transitions between bands, the lowest plasmon lies at 3.56 eV, where that polarisation's ε₁ rises through zero and ε₂, with the free electrons' part, is 2.7. With such a loss a zero counts only if its width is under a fifth of its energy, and this one's width is 0.56 eV. By axis, the lowest plasmons are: 3.56 eV across c and 3.53 eV along c.", "Up to 8 eV, the mean ε₂ of the transitions between bands has a local peak of 6.7 at 4.2 eV. For light polarised across c, the ε₂ of the transitions between bands is already over 1 at 0.3 eV, the lowest energy that is looked at, so no onset is given. It is over 1 at the plasmon, so no clear window, in which it would stay under 1, opens there.", "At 633 nm, depending on the polarisation, it reflects 58% across c and 56% along c, a contrast of 2 points.", "Between 0.5 and 5 eV, a small sphere of it in water absorbs with its most prominent peak at 3.28 eV, where its cross-section for each volume is 110 μm² per μm³ and ε is −2.4 + 2.4i for the polarisation that absorbs most. By 5 eV that cross-section has risen further, to 152. The sphere's plasmon needs ε₁ near −3.5 and a small ε₂."]}, "run_times": {"this_property": ["r²SCAN single point with independent-particle optics (10 atoms, 256 k-points, 128-point k-mesh for the optics, 178 bands, k·p interpolation between the k-points): 2.7 min on 4 vCPUs (AMD EPYC)."]}}